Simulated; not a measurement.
{"formula": "FePd3", "space_group": "I4/mmm", "property": "magnetic ground state among collinear orders", "method": {"name": "r²SCAN", "program": "dft", "known_error": "On metals of V to Ni other than oxides and halides in our tests, it told rightly whether a magnet has a net moment or is an antiferromagnet in 82 of 96, made strong magnets' net moments 14% too large on average, and gave moments to 13 of 22 that have no magnetic order. Its competing phases and elements may have used one too. Put on one zero, their energies agreed within 0.13 meV per atom in nine of ten, but about one magnetic run in fifty ended in another state."}, "notes": ["The moments are spins alone, and a site's is that within a sphere whose radius is about 0.4 of its atom's shortest bond.", "A label such as Pd1 counts that element's sites, in the structure's order.", "Moments that are too large can reverse the polarisation's sign, as they do in iron.", "r²SCAN puts the magnetic metals Cr, Fe and Co too low in energy beside many of their compounds, so one that has been made can seem unstable, most of all where that element is among its competing phases.", "In our tests r²SCAN made most magnetic metals' net moments too large, a few by over half. A weak moment can be several times too large, and even a large one may not be real."], "caution": "Some of these results are doubtful; see the notes after them.", "values": {"magnetic_order": "ferromagnetic", "kind_of_order_is_decided_in_this_method": true, "net_moment_μB_per_formula_unit": 4.18, "magnetisation_T": 0.85, "site_moments_μB": {"Fe": 3.52, "Pd1": 0.2, "Pd2": 0.31}, "spin_polarisation_at_fermi_level_percent": -33, "list_of_orders": [{"order": "parallel spins", "energy_meV_per_magnetic_atom": 0}, {"order": "spins opposed in none of the Fe–Fe pairs at 3.88 Å and half at 4.70 Å", "energy_meV_per_magnetic_atom": 67}, {"order": "spins opposed in none of the Fe–Fe pairs at 3.88 Å and all at 4.70 Å", "energy_meV_per_magnetic_atom": 121}, {"order": "spins opposed in half of the Fe–Fe pairs at 3.88 Å and half at 4.70 Å", "energy_meV_per_magnetic_atom": 142}, {"order": "spins opposed in all of the Fe–Fe pairs at 3.88 Å and half at 4.70 Å", "energy_meV_per_magnetic_atom": 209}]}, "measured": ["Measured on FePd3 (Cu3Au type, Pm-3m): ordered moment 2.7 μB (for Fe).", "Measured on FePd3 (Pm-3m): ordered moment 3 μB (for Fe, neutron diffraction).", "Measured on FePd3 (Pm-3m): saturation moment per atom 1.147 μB (experimental moment per unit cell).", "Measured on FePd3 (Pm-3m): saturation moment per atom 1.1 μB (magnetic induction).", "Measured on FePd3 (Cu3Au type, Pm-3m): saturation moment per atom 1.09 μB (0 K, ordered state).", "Measured on FePd3 (Cu3Au type, Pm-3m): saturation moment per atom 1.1 μB (atomically ordered, low temperature).", "Measured on Pd3Fe (phase not stated): saturation moment per atom 1.09 μB (atomically ordered, extrapolated to 0 K and infinite field, magnetic induction).", "Measured on FePd3 (Cu3Au type, Pm-3m): saturation moment per atom 1.06 μB (300 K)."], "structure": {"cell": {"a": 3.882, "c": 7.638}, "sites": [["Fe", "2a", 0, 0, 0], ["Pd", "2b", 0, 0, 0.5], ["Pd", "4d", 0, 0.5, 0.25]], "relaxed_in": "r²SCAN", "starting_structure": "a calculated one from the Alexandria database"}, "ground_state": {"method": "r²SCAN", "program": "dft", "energy_above_hull_meV_per_atom": 6}, "notes_on_the_results": {"notes": ["By their coarse meshes of k-points, the list's energies can be several meV off.", "The polarisation is averaged over about 0.1 eV, and is negative since it favours the minority spin.", "Another structure of this formula, one built by analogy with a form of MnPd₃, in space group I4/mmm too but with its atoms arranged differently, lies 6 meV per atom below the crystal.", "This is the lowest state found from eight collinear starts. The list's distances and energies, per Fe, are from rougher runs with fewer k-points, on the structure relaxed from parallel spins. With the two compared states relaxed and with the full k-points, the best other state of short period (spins opposed in none of the pairs at 3.88 Å and all at 4.70 Å) lies 124 meV per Fe higher. An order that turns over less often, as with two layers up and two down, or unevenly, as with one spin in four, lies closer to parallel spins, at +67 meV per Fe in the rougher runs, but isn't counted as the best other state. The list leaves out further states, from +162 up."]}}